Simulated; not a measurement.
{"fragment": "CH2CHCH2", "formula": "C3H5", "covered_by": "CH3C*, 6 in the cell, or 3.7 a nm²", "face": "Ir(111)", "about": "Part of a network of reactions for the thermal atomic layer deposition of Ir on itself. The slab was cut from the crystal at rev-vdW-DF2's lattice (a = 3.859 Å), and is 11.1 Å thick, with its lowest 67% of atoms held. In rev-vdW-DF2's tests of this slab with Cl, CO and an adatom, a finer k-mesh than the energies' moved an energy of adsorption by up to 0.02 eV (1.0%), a wider cell (where the site was the same) by 0.05 eV (2.3%), and more held layers by 0.06 eV (2.9%), where the percentages are of those energies' mean size.", "method": "Plane-wave PAW DFT in our DFT code. rev-vdW-DF2 made the structures and vibrations, from starts that learned potentials proposed, and r²SCAN+rVV10, optB88-vdW and RPBE are single points on those structures. optB88-vdW is close kin to rev-vdW-DF2, so their agreement shows little. RPBE has no dispersion, so it binds large fragments too weakly, to the slab and to each other. A star marks what is adsorbed. Energies are electronic, with no zero-point energy unless they say so. PET-MAD ran with D3 dispersion. The slab is Ir150, with its lowest 100 atoms held, in a cell of 1.61 nm² by 27.5 Å, with a dipole correction. Its k-mesh is 2×2 shifted for structures and 3×3 shifted for energies, which are extrapolated from a Gaussian smearing of 0.2 eV. Each energy had a search for lower electronic states. rev-vdW-DF2's also tested for a magnet, and the other methods have spin only where it found one. In a bond or a structure the slab's atoms are marked (s) and the layer's (l), and z is from the slab's highest atom under the layer alone. Atoms count as bonded within 1.22 times the sum of their covalent radii plus 0.1 Å, and hollows of different stacking aren't told apart. Wavenumbers are with the slab held still, so by the reduced mass the stretch of a bond to one of its atoms is too low, by up to about half where that atom is much the lighter. The layer is held still too, so the stretch of a heavy atom's bond to one of its light atoms can be several times too low. The layer's copies are spectators, and whatever the equation names is added to them. Every structure has that same count, which stay whole on the slab but are arranged anew, and its energy is taken against the layer alone, as its own search arranged it, which needn't be the lowest way. What is added can squeeze the spectators into the rest of a small cell, which can cost more than on a wide face at this coverage. Only a metal atom that is added, bare or in a complex, may bond to spectators, and not if one of its ligands is their like. Any other bond to one counts as another species, and so as another step. Whether such a layer would form, or last at a process's temperature, isn't tested here.", "the_layer_alone_in_rev-vdW-DF2": {"copies_by_their_bonds": {"C to 3 Ir": 6}}, "known_errors": ["Against 9 binding energies of H, O and small molecules on Ru, Rh and Ir, derived from measurements, the mean absolute error was 0.33 eV (29% of the mean size) in rev-vdW-DF2, 0.49 (43%) in r²SCAN+rVV10, 0.33 (29%) in optB88-vdW and 0.29 (25%) in RPBE. In rev-vdW-DF2, all of them were too strong. RPBE's error is mostly that of NH₃ and two alkanes, which it binds too weakly or not at all. In rev-vdW-DF2, 7 differences between them of over 0.2 eV (0.61 on average) were 25% off, and 100% had the right sign. So rev-vdW-DF2 missed our pass mark (0.2 eV and 25%, with differences under 50% off and 85% right in sign). Trends between faces are barely tested. No measured case had a halogen, a precursor or a large ligand, or was on Mo or a compound.", "That check is of clean faces. Among spectators only two values were checked, water's binding among O on Ru and CO's barrier to burning among O on Rh (with 0.44 of a layer, against the measured 0.5), and the mean absolute error was 0.18 eV (20% of the mean size) in rev-vdW-DF2, 0.33 (37%) in r²SCAN+rVV10, 0.18 (21%) in optB88-vdW and 0.27 (30%) in RPBE. These are too few for a pass.", "A lower arrangement may exist. A fragment that is no step's reactant has seldom had such a start.", "Of 161 random states and tops on covered faces, a search twice as long from another seed found one lower by over 0.1 eV for 29 (18%), by 1.12 eV at most, and only a higher one for 25. It found one for 1 of the 2 that had none.", "In 14 random cases with no spin in the narrower cells, VASP's r²SCAN+rVV10 gave the saddles' heights over their two ends within 0.008 eV of this program's on average (1.0% of their mean size), and 0.04 eV at worst."], "search": "The learned potential PET-MAD relaxed 73 starts, and then 32 changes to the lowest. Another learned potential relaxed the lowest again. DFT relaxed 4 of the proposed structures.", "reaction": "3 CH4(g) → CH2CHCH2* + 3.5 H2(g)", "its_energy_eV": {"covered": {"rev-vdW-DF2": 1.95, "r²SCAN+rVV10": 2.06, "optB88-vdW": 1.95, "RPBE": 3.33, "range": "1.38 eV, 59% of their mean size (0.11 eV without RPBE)", "signs": "agree"}, "clean": {"rev-vdW-DF2": 1.6, "r²SCAN+rVV10": 1.66, "optB88-vdW": 1.64, "RPBE": 2.87}}, "rise_from_the_clean_face_eV": {"rev-vdW-DF2": 0.35, "r²SCAN+rVV10": 0.4, "optB88-vdW": 0.3, "RPBE": 0.45, "range": "0.15 eV, 40% of their mean size (0.10 eV without RPBE)", "signs": "agree"}, "in_rev-vdW-DF2": {"bonded": "C to 1 Ir (×3)", "bonded_on_the_clean_face": "C to 1 Ir (×2)", "bonds_to_the_slab_Å": {"C1–Ir(s)": [2.14], "C4–Ir(s)": [2.34], "C6–Ir(s)": [2.17]}, "own_bonds_Å": {"C1–H2": 1.1, "C1–H3": 1.1, "C1–C4": 1.47, "C4–H5": 1.1, "C4–C6": 1.42, "C6–H7": 1.09, "C6–H8": 1.09}, "bader_charge_e": -0.11, "bader_charges_e": {"C1": -0.09, "H2": 0.02, "H3": 0.02, "C4": -0.07, "H5": 0.03, "C6": -0.09, "H7": 0.04, "H8": 0.04}, "work_function_eV": {"the_layer_alone": 4.35, "with_it": 4.12}, "wavenumbers_cm-1": "100 136 149 330 398 429 529 738 771 883 911 935 967 1004 1161 1188 1346 1416 1440 2953 2962 3002 3032 3085", "to_the_nearest_spectators_Å": ["H5–H(l) 2.45", "H2–H(l) 2.79", "H8–H(l) 2.84"], "structure_Å": "C1 0.00 0.00 2.11; H2 0.94 -0.32 2.57; H3 -0.86 -0.57 2.49; C4 -0.20 1.45 2.12; H5 0.71 2.06 2.26; C6 -1.46 2.11 2.26; H7 -1.47 3.14 2.62; H8 -2.32 1.51 2.57; Ir(s) 0.17 -0.32 0.00; Ir(s) -1.21 2.09 0.11; H(l) 1.53 4.20 3.13; H(l) 3.34 1.00 3.11; H(l) -4.39 3.37 3.12"}, "notes": ["Some of the clean face's values are from a cell of another width."], "run_times": ["a search for a fragment's layers with the learned potential PET-MAD (250 atoms): 7,870 s on 16 vCPUs (Intel Xeon).", "anneals by molecular dynamics, and relaxations with a learned potential, and not DFT (180 atoms): 80 s on one shared H100.", "relaxations with a learned potential, and not DFT, 2 runs (180 to 188 atoms): 1 to 2 s each on one shared H100.", "rev-vdW-DF2 relaxation of a slab in our DFT code, 8 runs (180 to 188 atoms): 230 to 574 s each on 16 vCPUs (AMD EPYC, Intel Xeon).", "a run of our DFT code that needed more memory, 3 runs (180 to 188 atoms): 356 to 460 s each on 16 vCPUs (AMD EPYC, Intel Xeon).", "rev-vdW-DF2 single point on a slab in our DFT code, with a search for lower electronic states, 3 runs (180 to 188 atoms): 817 to 1,374 s each on 32 vCPUs (AMD EPYC, Intel Xeon).", "a search for a fragment's poses with the learned potential PET-MAD (158 atoms): 817 s on 16 vCPUs (AMD EPYC).", "a search for a fragment's poses among spectators with the learned potential PET-MAD (188 atoms): 752 s on 16 vCPUs (AMD EPYC).", "r²SCAN+rVV10 single point on a slab in our DFT code, with a search for lower electronic states, 2 runs (180 to 188 atoms): 575 to 2,578 s each on 16 vCPUs (AMD EPYC, Intel Xeon).", "optB88-vdW single point on a slab in our DFT code, with a search for lower electronic states, 2 runs (180 to 188 atoms): 340 to 577 s each on 16 vCPUs (AMD EPYC, Intel Xeon).", "RPBE single point on a slab in our DFT code, with a search for lower electronic states, 2 runs (180 to 188 atoms): 224 to 236 s each on 16 vCPUs (AMD EPYC, Intel Xeon).", "rev-vdW-DF2 single point on a slab in our DFT code, with a search for lower electronic states (180 atoms): 272 s on 16 vCPUs (Intel Xeon).", "rev-vdW-DF2 force constants of an adsorbate by finite differences in our DFT code, 2 runs (188 atoms): 1,153 to 2,409 s each on 16 vCPUs (AMD EPYC, Intel Xeon)."]}